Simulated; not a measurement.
{"formula": "W3MoTe2Se6", "space_group": "P3m1", "property": "effective masses", "method": {"name": "r²SCAN+rVV10 without spin–orbit coupling or phonons, as the bare bands' conductivity masses, averaged over each edge's carriers at 300 K", "program": "The DFT code and BoltzTraP2 26.3.1", "known_error": "In our tests against HSE06 with spin–orbit coupling, r²SCAN's mean masses were 8% off for the electrons of 12 semiconductors and 13% off for the holes of nine, which were mostly too light."}, "notes": ["A carrier's mass is the harmonic mean over directions.", "The distance to the next band is the least at one k-point, among the states within 0.1 eV of the edge.", "Spin–orbit coupling on its heavy atoms can change the masses markedly.", "Values are capped at 50 mₑ. A heavier mass is only rough, and the interpolation's noise can make it far too light.", "The remaining notes are on the crystal's structure and ground state.", "Without spin–orbit coupling, a narrow gap in r²SCAN+rVV10 of a compound of Sb, Te, Hg or Tl can be too wide as well as too narrow.", "With spin–orbit coupling a gap in r²SCAN+rVV10 is usually too narrow, so it needn't be nearer the real one than the gap without."], "caution": "The crystal's structure or ground state is in some doubt; see the notes after the results.", "structure": {"cell": {"a": 3.357, "c": 26.826}, "sites": [["W", "1a", 0, 0, 0], ["W", "1a", 0, 0, 0.4993], ["W", "1b", "1/3", "2/3", 0.7425], ["Mo", "1b", "1/3", "2/3", 0.2566], ["Te", "1b", "1/3", "2/3", 0.0699], ["Te", "1b", "1/3", "2/3", 0.9301], ["Se", "1a", 0, 0, 0.1954], ["Se", "1a", 0, 0, 0.3177], ["Se", "1a", 0, 0, 0.6812], ["Se", "1a", 0, 0, 0.8039], ["Se", "1b", "1/3", "2/3", 0.438], ["Se", "1b", "1/3", "2/3", 0.5607]], "relaxed_in": "r²SCAN+rVV10", "starting_structure": "a calculated one from the Alexandria database"}, "values": {"electron_mass_mₑ": 0.77, "electron_masses_by_direction_mₑ": {"in the ab plane": 0.51, "along c": "over 50"}, "electron_density_of_states_mass_mₑ": 1.3, "effective_density_of_conduction_states_at_300_K_per_cm3": 3.9e+19, "conduction_bottom_at": "K", "distance_to_the_next_conduction_band_eV": 0.26, "hole_mass_mₑ": 0.91, "hole_masses_by_direction_mₑ": {"in the ab plane": 0.61, "along c": "over 50"}, "hole_density_of_states_mass_mₑ": 1.9, "effective_density_of_valence_states_at_300_K_per_cm3": 6.5e+19, "valence_top_at": "K", "distance_to_the_next_valence_band_eV": 0.56}, "ground_state": {"method": "r²SCAN+rVV10", "program": "dft", "energy_above_hull_meV_per_atom": 45, "magnetic_order": "none"}, "notes_on_the_results": {"notes": ["Electrons, whose edge lies at K: 0.51 mₑ in the ab plane and over 2400 along c, with a harmonic mean of 0.77. Their density-of-states mass, with all bands and valleys, is 1.35 mₑ. At the edge's own wavevector, the next band lies 0.26 eV higher. Among the states within 0.1 eV of the edge, that vertical distance is no smaller.", "Holes, whose edge lies at K: 0.61 mₑ in the ab plane and 5300 along c, with a harmonic mean of 0.91. Their density-of-states mass, with all bands and valleys, is 1.90 mₑ. At the edge's own wavevector, the next band lies 0.57 eV lower. Among the states within 0.1 eV of the edge, that vertical distance falls to about 0.56 eV.", "The remaining notes are on the crystal's structure and ground state.", "Another structure of this formula, one from the Materials Project in space group P-6m2, lies 20 meV per atom below the crystal."]}, "run_times": {"this_property": ["r²SCAN+rVV10 single point with band energies, 5 runs (12 atoms, 144 k-points): from 10 s (bands at 38 k-points) to 43 s (bands at 320 k-points) on 16 vCPUs (AMD EPYC), summing to 2.2 min.", "r²SCAN+rVV10 single point with band energies (12 atoms, 144 k-points, bands at 1 k-point): 15 s on 4 vCPUs (AMD EPYC).", "BoltzTraP2, band interpolation and Boltzmann transport (12 atoms, 8 bands, 198 irreducible k-points): 7 s on 4 vCPUs (AMD EPYC).", "Together these used 37 vCPU-minutes."]}}